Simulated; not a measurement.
{"formula": "C7H5AgN2", "space_group": "P2_1/c", "property": "relaxed structure and formation energy", "method": {"name": "r²SCAN+rVV10", "program": "dft", "known_error": "On molecular and organic crystals with hydrogen in our tests, none with a Hubbard U, it put 14 formation energies 0.1 eV per atom below their measured enthalpies, and made volumes 5% too small, on average. Its competing phases and elements may have used any of our builds. Put on one zero, their energies agreed within 0.13 meV per atom in nine of ten, but about one magnetic run in fifty ended in another state."}, "notes": ["The hull is built from a list of measured and predicted phases of these elements, in the same method. Most of those were relaxed by a learned potential and then loosely by DFT, which in a few left the potential's cell as it was.", "In our tests the cohesive energies of 22 transition metals missed by 0.4 eV per atom on average, and a compound carries its elements' errors in proportion.", "The formation energy leaves out zero-point energy, which matters with so much hydrogen.", "An organic compound can lie far above the hull and still keep, since its bonds change only over high barriers.", "The groups are judged by their atoms' distances, and leave out bonds to metals.", "A label such as C1 counts that element's sites, in the structure's order.", "The formation energy is relative to fcc Ag, graphite, N₂ molecules and H₂ molecules.", "Our list of phases has no other structure of this formula, so none was compared.", "The gap in r²SCAN+rVV10 is typically 20 to 30% too narrow, by our tests."], "values": {"formation_energy_eV_per_atom": 0.044, "energy_above_hull_meV_per_atom": 209, "cohesive_energy_eV_per_atom": 5.18, "band_gap_eV": 3.22, "gap_is_direct": false, "least_direct_gap_eV": 3.58, "density_g_per_cm3": 2.52, "volume_Å3_per_atom": 9.89, "magnetic_order": "none", "covalent_groups_of_non_metals_per_formula_unit": {"C7H5N2": 1}, "dimensions_of_bonding": 1, "is_polar": false, "nearest_neighbours_Å": {"C–H": 1.08, "C–N": 1.34, "Ag–N": 2.09}, "neighbours": {"Ag": "2 N at 2.09 Å (168° apart)", "C1, C2, C4 and C5": "1 H at 1.08 to 1.09 Å and 2 C at 1.39 to 1.41 Å (C–C–C 118 to 121°)", "C3 and C6": "1 N at 1.38 Å and 2 C at 1.39 to 1.41 Å", "C7": "1 H at 1.08 Å and 2 N at 1.34 Å (N–C–N 115°)", "N1 and N2": "2 C at 1.34 to 1.38 Å (105° apart) and 1 Ag at 2.09 Å", "H1, H2, H3, H4 and H5": "1 C at 1.08 to 1.09 Å"}, "lowest_mixture_of_other_formulas": [{"formula": "C", "share_of_atoms": 0.45}, {"formula": "NH3", "space_group": "P2_13", "share_of_atoms": 0.4, "formation_energy_eV_per_atom": -0.365, "structure_is_from": "the Materials Project"}, {"formula": "C3H6N6", "space_group": "P2_1/c", "share_of_atoms": 0.083, "formation_energy_eV_per_atom": -0.23}, {"formula": "Ag", "share_of_atoms": 0.067}], "energy_above_that_mixture_meV_per_atom": 209}, "structure": {"cell": {"a": 4.359, "b": 12.323, "c": 11.446, "beta": 105.09}, "sites": [["Ag", "4e", 0.1032, 0.2358, 0.0921], ["C", "4e", 0.0567, 0.014, 0.3374], ["C", "4e", 0.1092, 0.0358, 0.8755], ["C", "4e", 0.1212, 0.6168, 0.6492], ["C", "4e", 0.1375, 0.5297, 0.2804], ["C", "4e", 0.2879, 0.5664, 0.8625], ["C", "4e", 0.3209, 0.6312, 0.7666], ["C", "4e", 0.4415, 0.7507, 0.1475], ["N", "4e", 0.2013, 0.694, 0.575], ["N", "4e", 0.4755, 0.2158, 0.7373], ["H", "4e", 0.0212, 0.0651, 0.4102], ["H", "4e", 0.2606, 0.025, 0.9662], ["H", "4e", 0.3187, 0.5923, 0.2964], ["H", "4e", 0.4415, 0.578, 0.9528], ["H", "4e", 0.4399, 0.1838, 0.3835]], "relaxed_in": "r²SCAN+rVV10", "before_relaxation": {"source": "a measured one from the Crystallography Open Database", "space_group": "P2_1/c", "cell": {"a": 4.517, "b": 12.351, "c": 11.613, "beta": 106.55}, "sites": [["Ag", "4e", 0.1086, 0.2377, 0.0954], ["C", "4e", 0.0623, 0.0111, 0.3321], ["C", "4e", 0.1136, 0.041, 0.8784], ["C", "4e", 0.1151, 0.6205, 0.6468], ["C", "4e", 0.1348, 0.5246, 0.2841], ["C", "4e", 0.2913, 0.5674, 0.857], ["C", "4e", 0.3172, 0.633, 0.7629], ["C", "4e", 0.4303, 0.7491, 0.1454], ["N", "4e", 0.1896, 0.6975, 0.5732], ["N", "4e", 0.4822, 0.2166, 0.7406], ["H", "4e", 0.048, 0.056, 0.406], ["H", "4e", 0.2465, 0.0323, 0.9553], ["H", "4e", 0.282, 0.577, 0.298], ["H", "4e", 0.4232, 0.576, 0.9341], ["H", "4e", 0.4685, 0.1895, 0.3835]]}}, "measured": ["Measured at an unlisted temperature: a = 4.517 Å, b = 12.351 Å, c = 11.613 Å and β = 106.55° (Lu et al., Dalton transactions, 2014; COD 7029683). The relaxed volume is 4.4% smaller. In the measured cell, the relaxed fractional coordinates put every atom but H within 0.09 Å of its measured place, and every H within 0.26 Å. A measured place of H is often rough, above all where it was found with X-rays, which hardly see H and put it too near the atom that it is bonded to."], "notes_on_the_results": {"notes": ["DFT reaches this structure both by itself and after a learned potential has taken the relaxation's first steps. No distortion of lower symmetry was looked for, except any that an order of spins or orbitals brings, so the crystal may be unstable against one.", "The strongest bonds, judged by their lengths, form chains, and the shortest contact between those is H–H at 2.12 Å. Between atoms other than H it is Ag–C at 3.10 Å.", "No moments survive from a start with parallel spins.", "The band gap is indirect, from the zone-boundary point k = (0.5, 0, 0) to a point near k = (0.01, 0, −0.36). The least direct gap lies at Γ. Here k is in the reciprocal axes of the conventional cell."]}, "run_times": {"relaxation_and_ground_state": ["The learned potential PET-MAD, first guess at the structure, which DFT may not use (60 atoms): 28 s on 4 vCPUs (AMD EPYC).", "r²SCAN+rVV10 single point, 2 runs (60 atoms, 20 k-points, spin-polarised): 15 to 16 s each on 16 vCPUs (AMD EPYC).", "r²SCAN+rVV10 relaxation, 4 runs (60 atoms): from 12 s (20 k-points, 2 steps) to 34 s (20 k-points, 13 steps) on 16 vCPUs (AMD EPYC), summing to 91 s.", "r²SCAN+rVV10 single point with band energies, 3 runs (60 atoms, 20 k-points): from 14 s (bands at 22 k-points) to 26 s (bands at 60 k-points) on 16 vCPUs (AMD EPYC), summing to 60 s.", "Together these used 50 vCPU-minutes."]}}